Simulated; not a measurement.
{"formula": "Pd6GaAs", "space_group": "P4/mmm", "property": "optical response and colour of a metal", "method": {"name": "r²SCAN", "program": "dft", "known_error": "In our tests on 21 metals, its reflectance near 633 nm missed the measured one by 4 percentage points in the median, but by 19 to 28 in copper, TiN and AuAl₂, and in an earlier test by 38 in VN."}, "notes": ["The spectrum is that of independent particles, without local fields or spin–orbit coupling. The free electrons' damping isn't calculated, but taken as 0.1 eV. The transitions between bands are smeared by 0.1 eV, and their lifetimes, which would smooth peaks and dips, are left out.", "A reflectance is a flat surface's at normal incidence, and the colour is that of its mirror reflection in daylight. They and ε are means over polarisations. The film is free-standing and has that mean ε, and the sunlight is AM1.5G. The sphere is far smaller than the wavelength, and a value for a range is a mean over photon energy.", "The lowest plasmon is taken as the first energy at which ε₁ rises through zero with an ε₂ under 2, or under 5 if that zero is sharp."], "values": {"unscreened_plasma_energy_of_free_electrons_eV": 2.22, "least_unscreened_plasma_energy_over_polarisations_eV": 2.0, "polarisation_of_plasmon_and_onset": "across c", "lowest_plasmon_eV": null, "interband_onset_eV": null, "reflectance_percent": {"450 nm": 66, "550 nm": 66, "633 nm": 66, "650 nm": 66}, "permittivity_at_633_nm": {"ε1": -3.3, "ε2": 40}, "interband_ε2": {"0.5 eV": 45, "0.75 eV": 40, "1 eV": 43, "1.25 eV": 58, "1.5 eV": 43, "2 eV": 39, "3 eV": 15, "5 eV": 6.3}, "plasmonic_quality_−ε1/ε2_at_633_nm": 0.08, "colour_CIELAB": {"L*": 85, "a*": 0, "b*": 0, "C*": 0}, "sunlight_absorbed_by_an_opaque_piece_percent": 36, "daylight_through_a_10_nm_film_percent": 12, "width_of_hyperbolic_range_eV": 0.0, "absorption_of_a_small_sphere_in_water_um2_per_um3": {"400 to 700 nm": 10, "700 to 1350 nm": 2.7}, "mean_interband_ε2_from_800_to_2500_nm": 46}, "structure": {"cell": {"a": 3.892, "c": 7.842}, "sites": [["Pd", "1a", 0, 0, 0], ["Pd", "1b", 0, 0, 0.5], ["Pd", "4i", 0, 0.5, 0.2487], ["Ga", "1c", 0.5, 0.5, 0], ["As", "1d", 0.5, 0.5, 0.5]], "relaxed_in": "r²SCAN", "starting_structure": "a guess, made by putting other elements into a known structure and scaling its cell"}, "ground_state": {"method": "r²SCAN", "program": "dft", "energy_above_hull_meV_per_atom": 103, "magnetic_order": "none"}, "notes_on_the_results": {"notes": ["The free electrons' plasma energy is 2.22 eV (2.3 across c and 2.0 along c). The plasmon is given for light polarised across c, where the crystal conducts best. That polarisation's ε₁ first rises through zero at 0.26 eV, but with an ε₂ of 72 that is too damped to count as a plasmon. That polarisation has no plasmon up to 24 eV.", "Up to 8 eV, the mean ε₂ of the transitions between bands has a local peak of 59 at 1.2 eV. For light polarised across c, the ε₂ of the transitions between bands is already over 1 at 0.3 eV, the lowest energy that is looked at, so no onset is given.", "At 633 nm, by axis, ε is −8.4 + 36i across c and 7.0 + 46i along c. Depending on the polarisation, it reflects 67% across c and 64% along c, a contrast of 3 points.", "The absorption of a small sphere of it in water has no strong, clear peak between 0.5 and 5 eV, but rises to 78 μm² per μm³ by 5 eV. The sphere's plasmon needs ε₁ near −3.5 and a small ε₂.", "From 1.78 eV to 2.03 eV, ε₁ is negative for one polarisation and positive for another, and that is the widest of several such stretches. But to count as hyperbolic it has to be larger in size than ε₂ in both, and no such range is 0.05 eV wide. Within that stretch it comes nearest at 1.92 eV, where ε is −8.3 + 39i across c and 9.9 + 44i along c."]}, "run_times": {"this_property": ["r²SCAN single point with independent-particle optics (8 atoms, 486 k-points, 136 bands, k·p interpolation between the k-points): 99 s on 4 vCPUs (AMD EPYC)."]}}